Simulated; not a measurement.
{"formula": "TlAgMoCl6", "space_group": "P2_1", "property": "relaxed structure and formation energy", "method": {"name": "r²SCAN+U+rVV10 (U = 2.7 eV on Mo)", "program": "our DFT code", "known_error": "On oxides and halides with a U in our tests, it missed measured formation enthalpies by 0.03 eV per atom and volumes by 2% on average. Its competing phases and elements may have used any of our builds. Put on one zero, their energies agreed within 0.13 meV per atom in nine of ten, but about one magnetic run in fifty ended in another state."}, "notes": ["A learned potential took the relaxation's first steps, and DFT finished it. No distortion of lower symmetry was looked for, except any that an order of spins or orbitals brings, so the crystal may be unstable against one.", "The values with spin–orbit coupling rest on a further run, with no atom moved and the spins started along c. All the others leave it out. In our tests on six compounds, our DFT code and VASP differed by 0.01 eV per atom on average in the coupling's effect on the formation energy.", "The hull is built from a list of measured and predicted phases of these elements, in the same method. Most of those were relaxed by a learned potential and then loosely by DFT, which in a few left the potential's cell as it was.", "The energies of the metals with a U, and of O₂, F₂ and Cl₂, each have a shift that is fitted to measured formation enthalpies.", "A label such as Cl1 counts that element's sites, in the structure's order.", "The formation energy is relative to hcp Tl, fcc Ag, Mo's fitted energy and Cl₂'s fitted energy.", "Our list of phases has no other structure of this formula, so none was compared.", "r²SCAN+U+rVV10 can choose the wrong magnetic order, or give one to a crystal that really has none.", "With a U, an order of the d orbitals can distort a crystal far more than it really does."], "caution": "Some of these results are doubtful; see the notes after them.", "structure": {"cell": {"a": 6.346, "b": 10.852, "c": 6.701, "beta": 90.28}, "sites": [["Tl", "2a", 0.0107, 0, 0.2377], ["Ag", "2a", 0.4539, 0.85, 0.7135], ["Mo", "2a", 0.4088, 0.6783, 0.2061], ["Cl", "2a", 0.1217, 0.7678, 0.0136], ["Cl", "2a", 0.2039, 0.7191, 0.5088], ["Cl", "2a", 0.2322, 0.4749, 0.1838], ["Cl", "2a", 0.2972, 0.0611, 0.6358], ["Cl", "2a", 0.413, 0.1592, 0.1145], ["Cl", "2a", 0.4212, 0.3719, 0.7209]], "relaxed_in": "r²SCAN+U+rVV10 (U = 2.7 eV on Mo)", "before_relaxation": {"source": "a calculated one from the Alexandria database", "space_group": "P312", "cell": {"a": 6.899, "c": 6.651}, "sites": [["Tl", "1a", 0, 0, 0], ["Ag", "1d", "1/3", "2/3", 0.5], ["Mo", "1f", "2/3", "1/3", 0.5], ["Cl", "6l", 0.3919, 0.0395, 0.7084]]}}, "values": {"formation_energy_eV_per_atom": -0.999, "energy_above_hull_meV_per_atom": 54, "band_gap_eV": 0.06, "gap_is_direct": false, "least_direct_gap_eV": 0.12, "density_g_per_cm3": 4.47, "volume_Å3_per_atom": 25.64, "magnetic_order": "ferrimagnetic", "kind_of_order_is_decided_in_this_method": true, "net_moment_μB_per_formula_unit": 2.0, "formation_energy_with_spin_orbit_eV_per_atom": -0.978, "band_gap_with_spin_orbit_eV": 0.06, "dimensions_of_bonding": 3, "is_polar": true, "nearest_neighbours_Å": {"Mo–Cl": 2.41, "Ag–Cl": 2.5, "Tl–Cl": 3.02}, "neighbours": {"Tl": "7 Cl at 3.02 to 3.46 Å [1 more Cl at 3.75 Å]", "Ag": "6 Cl (4 at 2.50 to 2.55 and 2 at 3.03 to 3.05 Å)", "Mo": "6 Cl at 2.41 to 2.49 Å [MoCl₆ octahedron, angles 85 to 98°]", "Cl1": "1 Mo at 2.43 Å, 2 Tl at 3.02 and 3.46 Å and 1 Ag at 3.05 Å", "Cl2, Cl3, Cl4 and Cl5": "1 Mo at 2.44 to 2.49 Å, 1 Ag at 2.50 to 2.55 Å (Mo–Cl–Ag 95 to 102°) and 1 Tl at 3.19 to 3.29 Å", "Cl6": "1 Mo at 2.41 Å, 1 Ag at 3.03 Å and 1 Tl at 3.09 Å"}, "shortest_distances_of_other_pairs_Å": {"Ag–Mo": 3.71}, "lowest_mixture_of_other_formulas": [{"formula": "Tl2MoCl6", "space_group": "I4/mmm", "share_of_atoms": 0.333, "formation_energy_eV_per_atom": -1.194, "structure_is_from": "OQMD"}, {"formula": "TlMoCl6", "space_group": "R3", "share_of_atoms": 0.296, "formation_energy_eV_per_atom": -1.094, "structure_is_from": "our own calculations"}, {"formula": "AgCl", "space_group": "Fm-3m", "share_of_atoms": 0.222, "formation_energy_eV_per_atom": -0.617, "structure_is_from": "the Materials Project"}, {"formula": "MoCl3", "space_group": "P-31c", "share_of_atoms": 0.148, "formation_energy_eV_per_atom": -1.309, "structure_is_from": "the Materials Project"}], "energy_above_that_mixture_meV_per_atom": 54}, "notes_on_the_results": {"notes": ["The crystal's relaxation began in space group P312 with 9 atoms in the primitive cell, and didn't keep that symmetry.", "Through its 7 Cl, Tl shares edges with 1 Ag and 1 Mo, and corners with 2 Tl, 5 Ag and 5 Mo. Through its 6 Cl, Ag shares edges with 1 Tl and 3 Mo, and corners with 5 Tl. Through its 6 Cl, Mo shares edges with 1 Tl and 3 Ag, and corners with 5 Tl.", "Occupations of the d shells' natural orbitals, out of 1 for each spin, with U = 2.7 eV on Mo: Mo, majority 0.98, 0.94, 0.92, 0.37 × 2 and minority 0.30 × 2, 0.11 × 2, 0.10.", "The electrons with a U may settle in several states, and this is the lowest that a search found in this cell. The orbitals with a U have less symmetry than the starting structure, and the atoms were free to follow.", "The band gap is indirect, from a point near k = (0.5, 0.34, −0.5) to a point near k = (0.31, 0, −0.29). Both edges of the gap belong to the majority spin. The least direct gap within one spin lies at a point near k = (0.26, 0, −0.28). Here k is in the reciprocal axes of the conventional cell.", "Spin–orbit coupling changes the gap by at most a third, and on average narrows the direct gaps by under a third of the least one, so the bands are taken not to be inverted by it.", "The gap in r²SCAN+U+rVV10 may be too narrow, but a U on Mo or W can also open a gap in a crystal that is really a metal."]}, "run_times": {"relaxation_and_ground_state": ["The learned potential PET-MAD, first guess at the structure, which DFT may not use (9 atoms): 11 s on 4 vCPUs (AMD EPYC).", "Our DFT code, r²SCAN+U+rVV10 single point, 2 runs (9 atoms, 4×4×4 k-mesh, spin-polarised): 65 s to 7.7 min each on 4 vCPUs (Intel Xeon).", "Our DFT code, r²SCAN+U+rVV10 search for the lowest filling of the orbitals, 3 runs (9 atoms, spin-polarised, light settings): from 25 s to 2.1 min (both of those: 12 k-points) on 4 vCPUs (Intel Xeon), summing to 3.2 min.", "Our DFT code, r²SCAN+U+rVV10 search for the lowest filling of the orbitals (36 atoms, 9 k-points, spin-polarised, light settings): 1.9 min on 16 vCPUs (Intel Xeon).", "Our DFT code, r²SCAN+U+rVV10 single point, 18 runs (9 atoms): from 23 s (120 k-points, light settings) to 1.8 min (150 k-points, spin-polarised, light settings) on 4 vCPUs (Intel Xeon), summing to 13 min.", "Our DFT code, r²SCAN+U+rVV10 single point, 33 runs (spin-polarised): from 9 s (9 atoms, 144 k-points, light settings) to 2.6 min (36 atoms, 48 k-points, light settings) on 16 vCPUs, summing to 24 min.", "Our DFT code, r²SCAN+U+rVV10 relaxation, 17 runs (spin-polarised): from 22 s (18 atoms, 36 k-points, 2 steps) to 20 min (36 atoms, 48 k-points, 13 steps) on 16 vCPUs (Intel Xeon), summing to 66 min.", "Our DFT code, r²SCAN+U+rVV10 single point with band energies, 4 runs (18 atoms, spin-polarised): from 56 s (64 k-points, bands at 23 k-points) to 3.5 min (192 k-points, bands at 247 k-points) on 16 vCPUs (Intel Xeon), summing to 9.1 min.", "Our DFT code, r²SCAN+U+rVV10+SOC single point with band energies, 2 runs (18 atoms, 64 k-points): 3.2 min (with a search for the band edges over many further k-points) and 4.1 min (bands at 23 k-points) on 16 vCPUs (Intel Xeon).", "Together these used 31 vCPU-hours."]}}